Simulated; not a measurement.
{"formula": "Cu2ZnGeS4", "space_group": "I-4", "property": "relaxed structure and ground state", "method": {"name": "PBE+D3", "program": "dft", "in_general": "The crystal is relaxed with density functional theory in a plane-wave PAW code, using PBE+D3, with spin. That is PBE, a GGA functional, with the D3(BJ) correction for dispersion forces. DFT starts from a learned potential's guess (PET-MAD or PET-OMat) where that lies near the starting structure, and from the starting structure too where the guess goes far. A few collinear magnetic orders are tried wherever a moment survives, and the relaxation keeps the starting symmetry unless such an order lowers it. All this is at 0 K, for perfectly ordered crystals, without zero-point energy, spin–orbit coupling or a Hubbard U."}, "structure": {"cell": {"a": 5.288, "c": 10.509}, "sites": [["Cu", "2a", 0, 0, 0], ["Cu", "2c", 0, 0.5, 0.25], ["Zn", "2b", 0, 0, 0.5], ["Ge", "2d", 0, 0.5, 0.75], ["S", "8g", 0.2438, 0.2473, 0.8734]], "relaxed_in": "PBE+D3", "starting_structure": "a calculated one from the Materials Cloud three-dimensional crystals database, as copied in the data set Massive Atomic Diversity", "before_relaxation": {"space_group": "I-4", "cell": {"a": 5.267, "c": 10.484}, "sites": [["Cu", "2a", 0, 0, 0], ["Cu", "2c", 0, 0.5, 0.25], ["Zn", "2b", 0, 0, 0.5], ["Ge", "2d", 0, 0.5, 0.75], ["S", "8g", 0.2442, 0.2461, 0.8736]]}}, "values": {"volume_Å3_per_atom": 18.36, "density_g_per_cm3": 4.45, "formation_energy_eV_per_atom": -0.465, "band_gap_eV": 0.64, "least_direct_gap_eV": 0.64, "magnetic_order": "none"}, "notes_on_the_results": {"notes": ["Relaxed Cu₂ZnGeS₄: space group I-4, 8 atoms in the primitive cell, 18.36 Å³ per atom, 4.45 g/cm³", "Neighbours: Cu1 has 4 S at 2.27 Å [CuS₄ tetrahedron]. Cu2 has 4 S at 2.29 Å [CuS₄ tetrahedron]. Zn has 4 S at 2.32 Å [ZnS₄ tetrahedron]. Ge has 4 S at 2.27 Å [GeS₄ tetrahedron]. S has 1 Ge at 2.27 Å, 2 Cu at 2.27 and 2.29 Å and 1 Zn at 2.32 Å. The shortest Cu–Cu distance is 3.73 Å, Cu–Zn 3.73 Å, Cu–Ge 3.73 Å and Zn–Ge 3.73 Å.", "Formation energy: −0.465 eV per atom, from fcc Cu (space group Fm-3m), hcp Zn (space group P6_3/mmc), Ge (space group Fd-3m) and orthorhombic S₈ (space group Fddd).", "Magnetism: no moments survive from a start with parallel spins.", "Band gap (PBE+D3): 0.64 eV, direct, at Γ."]}, "run_times": {"this_calculation": ["PBE+D3 single point, 3 runs (8 atoms): from 6 s (75 k-points, spin-polarised) to 17 s (245 k-points) on 4 vCPUs, summing to 31 s.", "PBE+D3 relaxation (8 atoms, 128 k-points, 5 steps): 14 s on 4 vCPUs (AMD EPYC).", "PBE+D3 single point with band energies, 2 runs (8 atoms, 144 k-points): 8 s (bands at 3 k-points) and 25 s (bands at 126 k-points) on 4 vCPUs (AMD EPYC).", "s-dftd3, D3 dispersion energies at several volumes (8 atoms): 2 s on 4 vCPUs (AMD EPYC).", "Together these used 5.3 vCPU-minutes."]}}